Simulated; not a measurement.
{"formula": "CoNi5Pd12", "space_group": "Cmmm", "property": "magnetocrystalline anisotropy and orbital moments", "method": {"name": "r²SCAN with spin–orbit coupling, in the projected form, by second variation, summed by tetrahedra", "program": "dft", "known_error": "On 20 ferromagnetic metals in our tests, given their measured structures and orders, it had the measured easy direction for 16 and the anisotropy constant within a factor of two for 10, but another order can reverse its sign. r²SCAN has no unique form for spins that can tilt. On 60 random magnets with small cells, in the DFT code but with smearing, older PAW data and coarser k-meshes, the spin–orbit part in its multicollinear form, which we trust less, differed from the projected form's by a median of 21%, and had the other sign for 6. In the projected form, second variation came within 10% of self-consistent runs for 56 of the 58 of those that had both."}, "notes": ["The anisotropy is for 0 K, and includes the dipolar energy. We haven't tested the orbital moments against measurements.", "An element's sites are numbered as they come in the structure.", "The remaining notes are on the crystal's structure and ground state.", "r²SCAN puts the magnetic metals Cr, Fe and Co too low in energy beside many of their compounds, so one that has been made can seem unstable, most of all where that element is among its competing phases.", "r²SCAN can give a metal moments that are too large, or that the real one lacks, and can choose the wrong order."], "caution": "Some of these results are doubtful; see the notes after them.", "values": {"anisotropy_constant_MJ_per_m3": 0.069, "anisotropy_energy_meV_per_magnetic_atom": 0.018, "easy_axis": "c", "hard_axis": "a", "direction_is_clear_of_the_k_point_error": false, "spin_magnetisation_T": 0.52, "orbital_moments_μB": {"spins along c": {"Co": 0.091, "Ni1": 0.085, "Ni2": 0.086, "Ni3": 0.081, "Pd1": 0.034, "Pd2": 0.037, "Pd3": 0.037, "Pd4": 0.033}, "spins along b": {"Co": 0.093, "Ni1": 0.085, "Ni2": 0.084, "Ni3": 0.082, "Pd1": 0.034, "Pd2": 0.04, "Pd3": 0.035, "Pd4": 0.033}}}, "structure": {"cell": {"a": 10.866, "b": 11.654, "c": 3.884}, "sites": [["Co", "2a", 0, 0, 0], ["Ni", "2c", 0.5, 0, 0.5], ["Ni", "4i", 0, 0.334, 0], ["Ni", "4j", 0, 0.166, 0.5], ["Pd", "4g", 0.3437, 0, 0], ["Pd", "4h", 0.1572, 0, 0.5], ["Pd", "8p", 0.1566, 0.1674, 0], ["Pd", "8q", 0.1559, 0.3334, 0.5]], "relaxed_in": "r²SCAN", "starting_structure": "a guess, made by putting other elements into another crystal's structure, and relaxing or resizing it with learned potentials"}, "ground_state": {"method": "r²SCAN", "program": "dft", "energy_above_hull_meV_per_atom": 4, "magnetic_order": "ferromagnetic"}, "notes_on_the_results": {"notes": ["Spin–orbit coupling is added to the collinear state by second variation. In r²SCAN the spin moments within atomic spheres are Co 2.34, Ni1 1.08, Ni2 1.09, Ni3 1.08, Pd1 0.33, Pd2 0.33, Pd3 0.33, Pd4 0.33 μB. The magnetic atoms are taken to be those of Co, Ni1, Ni2 and Ni3.", "The easiest direction comes out as c. Spins along b cost 0.018 meV per magnetic atom more, and along a, the hardest, 0.440. The barrier between the first two is K = 0.069 MJ/m³, to within about 0.047 from the k-points and how they are summed. K is too near its error, so which direction is easier isn't settled.", "In meV per magnetic atom, the energy along b less that along c is made of +0.0191 from spin–orbit coupling in second variation with smearing, −0.0022 from removing the smearing and +0.0007 from the dipolar fields between the atoms (without a sample's shape). Half the change in each element's spin–orbit energy is Co −0.0018, Ni +0.0115, Pd +0.0074. That splits what two elements cause together equally between them, and would add up to the first part if second order were exact.", "Orbital moments are means over a site's atoms, projected on orthogonalised (Löwdin) atomic orbitals, in second variation, and positive where parallel to the atom's spin.", "The anisotropy field 2|K|/M would be 0.330 T and the hardness 0.56, but no field, magnetic hardness or energy product is given as a value, since K's sign isn't settled.", "The dipolar part is summed over the spin density of the run without spin–orbit coupling. It leaves out each atom's field on itself, taking an atom to be all the points that lie nearest to it.", "In its projected form, r²SCAN sees the spin density only along the direction that is being tested, so a tilt of the spins away from that direction has no exchange field.", "By the DFT code's own check, the state without spin–orbit coupling may be unstable. No lower one was sought, and it could have another anisotropy.", "The finest k-mesh has 5,832 points. The directions' energies are summed on it by tetrahedra, which have no smearing but converge more slowly with the k-mesh. The density, the spin and orbital moments and the elements' shares have a Gaussian smearing of 0.1 eV. The PAW data and the cutoff, of 561 eV, are the defaults of the DFT code."]}, "run_times": {"this_property": ["r²SCAN single point (18 atoms, 216 k-points, spin-polarised): 4.6 min on 8 vCPUs (Intel Xeon).", "NumPy and SciPy, dipolar sum over the spin density: 26 s on 8 vCPUs (Intel Xeon).", "r²SCAN single point with force-theorem magnetic anisotropy, continued from the converged state, 2 runs (18 atoms, 216 k-points, spin-polarised): 34 min (1,728-point k-mesh for the non-self-consistent bands) and 53 min (5,832-point k-mesh for the non-self-consistent bands) on 8 vCPUs (Intel Xeon).", "Together these used 12 vCPU-hours."]}}